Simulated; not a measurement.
{"formula": "Cs4MoF7", "space_group": "C2/m", "property": "electric field gradients and quadrupole couplings", "method": {"name": "r²SCAN+U (U = 2.7 eV on Mo)", "program": "dft", "known_error": "In our tests on 74 crystals, none a known magnet or with a U, 83 quadrupole couplings lay typically 10% from the measured ones, but small ones can be far off, and in four salts with nearly degenerate d orbitals Fe's Mössbauer splittings were mostly 1.6 to 3 times too large."}, "notes": ["The gradients are for atoms at rest. Vzz is the tensor's principal value of largest size. A coupling is the size of eQVzz/h, for the isotope's tabulated quadrupole moment Q (Stone, IAEA, INDC(NDS)-0833, 2021). A site's number counts its element's sites in the structure's order.", "The gradients are those of the magnetic state, whose order, uneven filling of the orbitals or slight distortion can give a site a gradient or an asymmetry that the structure's symmetry forbids. Where it makes a site's atoms differ, the largest is given. An NQR line leaves out the hyperfine field of that order, which would split it.", "The remaining notes are on the crystal's structure and ground state.", "The gap in r²SCAN+U may be too narrow, but a U on Mo or W can also open a gap in a crystal that is really a metal.", "r²SCAN+U can choose the wrong magnetic order, or give one to a crystal that really has none."], "caution": "Some of these results are doubtful; see the notes after them.", "structure": {"cell": {"a": 15.963, "b": 4.234, "c": 10.618, "beta": 121.39}, "sites": [["Cs", "4i", 0.2523, 0, 0.8193], ["Cs", "4i", 0.4638, 0, 0.6652], ["Mo", "2a", 0, 0, 0], ["F", "2b", 0, 0.5, 0], ["F", "4i", 0.0968, 0, 0.9268], ["F", "4i", 0.1143, 0, 0.2148], ["F", "4i", 0.3695, 0, 0.3563]], "relaxed_in": "r²SCAN+U (U = 2.7 eV on Mo)", "starting_structure": "a calculated one from the Alexandria database"}, "values": {"sites": {"Cs1": {"Vzz_1e21_V_per_m2": 11.1, "asymmetry": 0.26, "Vzz_axis": "at 79° to its shortest bond (to F)", "isotope": "133Cs", "quadrupole_coupling_size_MHz": 0.919, "highest_NQR_line_MHz": 0.196}, "Cs2": {"Vzz_1e21_V_per_m2": 11.0, "asymmetry": 0.9, "Vzz_axis": "along b", "isotope": "133Cs", "quadrupole_coupling_size_MHz": 0.911, "highest_NQR_line_MHz": 0.178}, "Mo": {"Vzz_1e21_V_per_m2": 10.9, "asymmetry": 0.13, "isotope": "95Mo", "quadrupole_coupling_size_MHz": 5.77, "highest_NQR_line_MHz": 1.73}, "F1": {"Vzz_1e21_V_per_m2": 12.1, "asymmetry": 0.02}, "F2": {"Vzz_1e21_V_per_m2": 7.37, "asymmetry": 0.02}, "F3": {"Vzz_1e21_V_per_m2": 7.23, "asymmetry": 0.08}, "F4": {"Vzz_1e21_V_per_m2": -0.53, "asymmetry": 0.44}}}, "ground_state": {"method": "r²SCAN+U", "program": "dft", "energy_above_hull_meV_per_atom": 41, "magnetic_order": "antiferromagnetic"}, "notes_on_the_results": {"notes": ["Where the asymmetry is near 1, Vzz's sign and axis say little."]}, "run_times": {"this_property": ["r²SCAN+U single point with electric field gradients (24 atoms, 72 k-points, spin-polarised): 56 s on 16 vCPUs (Intel Xeon)."]}}